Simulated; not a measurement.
{"property": "adsorption energy", "adsorbate": "HCOOH", "adsorbate_name": "formic acid", "adsorbate_formula": "CH2O2", "surface": "amorphous SiO₂ with 4.1 OH per nm²", "series": ["Adsorption of the carboxylic acids, RCOOH, on amorphous SiO₂ with 4.1 OH per nm², changing the group R", "Adsorption of HCOOH on hydroxylated amorphous oxides, changing the oxide", "Adsorption of HCOOH on hydroxylated SiO₂, changing its form and face", "Adsorption of HCOOH on the metals, nitrides and oxides that meet in selective deposition, changing the surface", "Adsorption of HCOOH on amorphous SiO₂, changing how the surface is ended"], "definition": "The energy of the slab with one adsorbate, less those of the relaxed clean slab and the free adsorbate, so that a negative one means binding. It has no zero-point, thermal or spin–orbit term.", "method": "Plane-wave PAW DFT, with a dipole correction and Gaussian smearing of 0.01 eV, extrapolated to none. r²SCAN+rVV10 relaxed the slabs at a cutoff of 570 eV with the Γ point. rev-vdW-DF2, RPBE-D3, HSE06-D3 and ωB97M-V are self-consistent single points on those structures, at 510 eV (570 for ωB97M-V). D3 is the dftd3 library's, with zero damping for RPBE and Becke–Johnson damping for HSE06. The free adsorbate is in a box, at Γ. The DFT code's cutoffs are the middle of a smooth edge, and its single points have its search for lower electronic states. The slab's runs have no spin, and that with the adsorbate was tested for a magnetic state.", "slab": "The slab was cut from a glass that the learned potential PET-MAD-S 1.6 quenched from the melt, and that r²SCAN+rVV10 relaxed to zero stress. Its lower part is held, and the cut bonds there are capped with H or OH. That potential chose which silanols to condense, and annealed the top, and r²SCAN+rVV10 then chose among several forms. Its cell has 60 O, 29 Si and 12 H, and one adsorbate on one side, which is 0.69 per nm².", "search": "The learned potential PET-MAD with D3 proposed poses from 80 starts and 48 further moves. DFT took a few steps in 10 trials, and went on to relax 4. The search was for the whole molecule, and didn't look for its reactions, whose products may lie much lower. Starts were put in contact, so a barrier may lie between the gas and a structure here.", "known_errors": "Against 14 measured energies of small molecules on hydroxylated silica, r²SCAN+rVV10 failed our check. It missed them by 0.51 eV on average (95% of their mean), mostly binding too strongly, and changes between like cases by 0.30 eV (326%). The other methods' errors in the energies were 83% in rev-vdW-DF2, 78% in RPBE-D3, 101% in HSE06-D3 and 93% in ωB97M-V. All but one of those cases set a powder against the best site of a small patch of glass, which has deep hollows and strained Si. They leave out additions across a Si–O bond, by a rule made after the first results. On quartz, the one crystal, r²SCAN+rVV10's error was 5%. In 76 adsorptions of molecules on silicon and, less often, its oxide and nitride, mostly weak ones, the mean differences from our values corrected to CCSD(T) were 8% (0.05 eV) for r²SCAN+rVV10, 10% for rev-vdW-DF2, 12% for ωB97M-V, 15% for RPBE-D3 and 17% for HSE06-D3. In 70 random cases, two searches that were at least as thorough as this one differed by over 0.05 eV in five (by up to 1.2 eV, or about 50%), and in a sixth only one of them found a minimum with the molecule whole. So a lower structure is missed in a few per cent or more. In 25 cases, 1.3 to 2 times the area moved the energy by 0.02 eV on average (1%), and 0.19 at most. In 27 cases on nine crystalline faces, a slab half as thick again moved it by 0.01 eV on average (1%) and 0.08 at most, but on rutile TiO₂(110) the thickness moved it by up to 0.3 eV (12%). ", "notes": ["This is one patch of 1.5 nm² of one glass, whose sites differ from each other and from other patches'. It has strained small rings, and hollows about 5 Å deep.", "The energies here count from a higher, metastable form."], "adsorption_energy_eV": {"r²SCAN+rVV10": -0.92, "rev-vdW-DF2": -0.84, "RPBE-D3": -0.77, "HSE06-D3": -0.9, "ωB97M-V": -0.86}, "agreement": "The 5 functionals agree on the sign. They span 0.15 eV, or 16% of r²SCAN+rVV10's value.", "log10_of_the_desorption_rate_per_s": {"about": "Only an estimate, which takes the binding energy for the barrier. Its prefactor of 1e16 per second is assumed, and could be off by two or three powers of ten. Each 0.1 eV of error in the energy is about another, and r²SCAN+rVV10 mostly binds too strongly, so the true rate is probably higher, and may lie outside the range. A reaction may come first.", "150 °C": {"r²SCAN+rVV10": 5, "range_over_the_functionals": [5, 7]}, "300 °C": {"r²SCAN+rVV10": 8, "range_over_the_functionals": [8, 9]}}, "in_r²SCAN+rVV10": {"geometry": {"about": "A bond here is a distance within 0.4 Å of the sum of two covalent radii, or 0.3 Å with H.", "binding": "No atom of it is within bonding distance of the surface. It donates 1 hydrogen bond and accepts 2 hydrogen bonds.", "hydrogen_bonds_ang": [{"surface O–H···O": 1.72}, {"adsorbate O–H···O": 1.77}, {"surface O–H···O": 2.08}], "height_of_its_lowest_O_over_the_outermost_O_ang": -0.72, "its_most_changed_bonds_free_and_adsorbed_ang": {"C–O": [[1.343, 1.312], [1.197, 1.219]], "O–H": [[0.97, 0.992]], "C–H": [[1.098, 1.095]]}, "largest_move_in_the_slab_but_for_H_ang": {"O": 0.17}, "shortest_distance_to_its_periodic_images_ang": 9.78}, "parts_of_the_energy_eV": {"straining_the_slab": 0.13, "straining_the_adsorbate": 0.05, "joining_the_two_in_those_shapes": -1.1}, "rVV10's_term_within_the_whole_eV": -0.19, "bader_charges_e": {"net_on_the_adsorbate's_atoms": 0.01, "at_its_closest_bonds_before_and_after": {"adsorbate H (which had bonds to 1 O)": [0.59, 0.64], "surface O (which had bonds to 1 H and 1 Si)": [-1.44, -1.44], "surface H (which had bonds to 1 O)": [0.62, 0.67], "adsorbate O (which had bonds to 1 C)": [-1.21, -1.25]}}, "dipole_of_the_free_adsorbate_debye": 1.55, "shift_of_the_vacuum_level_on_adsorption_eV": 0.21, "vibrations": {"about": "Harmonic and unscaled. The slab is fixed. Modes against the surface are rough, and those under 100 cm⁻¹ aren't listed.", "free_per_cm": [3706, 3030, 1809, 1400, 1300, 1117, 1044, 693, 631], "adsorbed_per_cm": [3273, 3070, 1721, 1438, 1388, 1235, 1065, 907, 704, 218, 197, 121, 110], "change_of_zero_point_energy_on_adsorption_eV": 0.05}, "other_relaxed_structures": [{"binding": "No atom of it is within bonding distance of the surface. It donates 1 hydrogen bond and accepts 1 hydrogen bond.", "energy_from_the_same_zero_eV": -0.85}, {"binding": "No atom of it is within bonding distance of the surface. It accepts 2 hydrogen bonds.", "energy_from_the_same_zero_eV": -0.75}], "structure": {"about": "In Å, from the slab's nearest atom, with z along the outward normal.", "cell_ang": [[12.048, 0.0, 0.0], [-0.184, 12.041, 0.0], [0.0, 0.0, 28.0]], "adsorbate": ["O 2.07 -3.31 -0.46", "C 1.92 -2.02 -0.31", "O 0.88 -1.48 0.04", "H 1.19 -3.75 -0.30", "H 2.84 -1.47 -0.54"], "nearest_atoms_of_the_slab": ["H 0.00 0.00 0.00", "O -0.56 -3.89 -0.13", "H -0.53 -3.00 0.27", "O -0.70 0.68 -0.05", "Si -1.51 -4.00 -1.45", "O 3.22 -5.10 -2.66", "O 1.94 -0.11 -3.24", "O 2.20 -2.75 -3.68", "O -1.08 -2.86 -2.50", "O 0.77 -4.92 -3.51", "O -1.24 -5.51 -2.03", "Si 2.27 -4.39 -3.76", "H -2.50 0.30 0.02", "O 2.71 -7.20 -1.03", "Si 3.81 -6.44 -1.95", "Si -0.61 1.94 -1.05"]}}, "orbital_levels_from_the_vacuum_eV": {"about": "A thin slab's edges differ from a thick crystal's, and may be those of either face. An empty level within 1.2 eV of the vacuum is left out.", "r²SCAN+rVV10": {"clean_slab_over_the_whole_zone": {"highest_filled": -8.15, "lowest_empty": -1.94}, "free_adsorbate": {"highest_filled": -7.23}, "with_the_adsorbate_on_the_mesh": {"highest_filled": -8.36, "lowest_empty": -2.29, "shares_of_those_on_the_adsorbate": [0.0, 0.95]}}, "HSE06": {"clean_slab_over_the_whole_zone": {"highest_filled": -9.09, "lowest_empty": -1.75}, "free_adsorbate": {"highest_filled": -8.21}, "with_the_adsorbate_on_the_mesh": {"highest_filled": -9.31, "lowest_empty": -1.88, "shares_of_those_on_the_adsorbate": [0.01, 0.04]}}}, "runs_below": "They are those on the slab with its adsorbate, and any that ran out of memory. The references' had like inputs, and are left out with their warnings. The first steps were stopped after six on purpose, which the DFT code can call a failure.", "run_times": ["search for poses with the learned potential PET-MAD-S 1.6.0 and D3 (106 atoms): 1,364 s on 16 vCPUs (AMD EPYC).", "r²SCAN+rVV10 first steps from several poses in the DFT code, 3 runs (106 atoms): 126 to 250 s each on 8 vCPUs (AMD EPYC).", "r²SCAN+rVV10 relaxation, 4 runs (106 atoms): 35 to 167 s each on 8 vCPUs (AMD EPYC).", "r²SCAN+rVV10 forces at displaced structures, for vibrations, in the DFT code (106 atoms): 534 s on 8 vCPUs (AMD EPYC).", "r²SCAN+rVV10 single point, 3 runs (106 atoms): 77 to 111 s each on 8 vCPUs (AMD EPYC).", "rev-vdW-DF2 and RPBE single points (106 atoms): 34 s on 8 vCPUs (AMD EPYC).", "HSE06 single point (106 atoms): 16 s on one H200.", "ωB97M-V single point (106 atoms): 18 s on one H200."]}